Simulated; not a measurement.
{"formula": "Rb2PoSe4", "space_group": "C2/m", "property": "electric field gradients and quadrupole couplings", "method": {"name": "r²SCAN+rVV10", "program": "dft", "known_error": "In our tests on 74 crystals, 83 quadrupole couplings of various elements lay typically 10% from the measured ones, and within 25% four times in five, though small ones can be far off."}, "notes": ["The gradients are for atoms at rest. Vzz is the tensor's principal value of largest size. A coupling is the size of eQVzz/h, for the isotope's tabulated quadrupole moment Q (Stone, IAEA, INDC(NDS)-0833, 2021).", "Spin–orbit coupling is left out, which can move the gradients at and beside Po. In our tests it moved some heavy elements' by next to nothing, and Bi's in Bi₂Se₃ by over half.", "We haven't compared a gradient at Po with measurement, so the known error doesn't cover it.", "The remaining notes are on the crystal's structure and ground state.", "Nearly all the compounds of Po from which the hull is built are copies of like elements' compounds, so a missing competing phase is likelier than usual."], "caution": "The crystal's structure or ground state is in some doubt; see the notes after the results.", "structure": {"cell": {"a": 11.004, "b": 8.615, "c": 5.332, "beta": 115.89}, "sites": [["Rb", "4i", 0.3257, 0, 0.6759], ["Po", "2a", 0, 0, 0], ["Se", "8j", 0.0859, 0.2413, 0.7344]], "relaxed_in": "r²SCAN+rVV10", "starting_structure": "a guess, made by putting other elements into another crystal's structure, with its cell estimated from like compounds, by learned potentials and a fit to DFT's volumes"}, "values": {"sites": {"Rb": {"Vzz_1e21_V_per_m2": -2.26, "asymmetry": 0.7, "Vzz_axis": "at 37° to its shortest bond (to Se)", "isotope": "87Rb", "quadrupole_coupling_size_MHz": 7.29, "highest_NQR_line_MHz": 3.93}, "Po": {"Vzz_1e21_V_per_m2": -240, "asymmetry": 0.04}, "Se": {"Vzz_1e21_V_per_m2": 50.4, "asymmetry": 0.7}}}, "ground_state": {"method": "r²SCAN+rVV10", "program": "dft", "energy_above_hull_meV_per_atom": 0, "magnetic_order": "none"}, "notes_on_the_results": {"notes": ["The remaining notes are on the crystal's structure and ground state.", "Spin–orbit coupling narrows the gap in r²SCAN+rVV10 little, if at all. In our tests on such compounds of Pb, Bi or Po, that gap was typically 20 to 30% narrower than HSE06's, which may itself be too wide."]}, "run_times": {"this_property": ["r²SCAN+rVV10 single point with electric field gradients (7 atoms, 180 k-points): 33 s on 4 vCPUs (Intel Xeon)."]}}